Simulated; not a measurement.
{"formula": "Gd3GaO6", "space_group": "Cmc2_1", "property": "magnetic ground state among collinear orders", "method": {"name": "r²SCAN", "program": "dft", "known_error": "On compounds whose moments are Gd's in our tests, it told rightly whether a magnet has a net moment or is an antiferromagnet in 74 of 88, and gave a net moment to 14 of the 68 antiferromagnets."}, "notes": ["The moments are spins alone, and a site's is that within a sphere whose radius is about 0.4 of its atom's shortest bond.", "A label such as Gd1 counts that element's sites, in the structure's order.", "The gap in r²SCAN is typically 20 to 30% too narrow, by our tests."], "caution": "Some of these results are doubtful; see the notes after them.", "structure": {"cell": {"a": 8.984, "b": 11.264, "c": 5.477}, "sites": [["Gd", "4a", 0, 0.1032, 0], ["Gd", "8b", 0.193, 0.3944, 0.0452], ["Ga", "4a", 0, 0.3074, 0.5777], ["O", "4a", 0, 0.2846, 0.2456], ["O", "4a", 0, 0.4594, 0.7142], ["O", "8b", 0.1563, 0.2375, 0.7508], ["O", "8b", 0.16, 0.0152, 0.2741]], "relaxed_in": "r²SCAN", "starting_structure": "a measured one from the Crystallography Open Database"}, "values": {"magnetic_order": "antiferromagnetic", "kind_of_order_is_decided_in_this_method": false, "net_moment_μB_per_formula_unit": 0.0, "site_moments_μB": {"Gd1": [6.86, -6.86], "Gd2": [6.84, -6.84]}, "list_of_orders": [{"order": "the ground state's order (spins opposed in none of the Gd2–Gd2 pairs at 3.47 Å, all of the Gd1–Gd1 pairs at 3.59 Å, all of the Gd1–Gd2 pairs at 3.63 Å, all of the Gd2–Gd2 pairs at 4.37 Å and all at 5.02 Å)", "energy_meV_per_magnetic_atom": -3.4}, {"order": "spins opposed in none of the Gd2–Gd2 pairs at 3.47 Å, none of the Gd1–Gd1 pairs at 3.59 Å, all of the Gd1–Gd2 pairs at 3.63 Å, none of the Gd2–Gd2 pairs at 4.37 Å and none at 5.02 Å", "energy_meV_per_magnetic_atom": -3.4}, {"order": "spins opposed in none of the Gd2–Gd2 pairs at 3.47 Å, all of the Gd1–Gd1 pairs at 3.59 Å, none of the Gd1–Gd2 pairs at 3.63 Å, none of the Gd2–Gd2 pairs at 4.37 Å and all at 5.02 Å", "energy_meV_per_magnetic_atom": -3.2}, {"order": "parallel spins", "energy_meV_per_magnetic_atom": 0}]}, "ground_state": {"method": "r²SCAN", "program": "dft", "energy_above_hull_meV_per_atom": 0}, "notes_on_the_results": {"notes": ["By their coarse meshes of k-points, the list's energies can be several meV off.", "The magnetic order is undecided, since the lowest states are too close to rank with confidence. One of them has a net moment of 7.0 μB per formula unit, and the values are for another. Spins are parallel out to 3.47 Å, and opposed in all of the Gd1–Gd1 pairs at 3.59 Å and in all of the Gd2–Gd2 pairs at 3.63 Å. The spins form alternating (010) layers, 2.4 to 3.3 Å apart. The pairs that O bridges at over 140° are Gd–O–Gd at 5.02 Å (152°), all opposed.", "This is the lowest state found from 19 collinear starts. The list's distances and energies, per Gd, are from rougher runs with fewer k-points, on the structure relaxed from parallel spins. With the full k-points, and relaxed only where that promised a gain, this state lies 3.4 meV per Gd below parallel spins. The list leaves out further states, from −3.1 up."]}}